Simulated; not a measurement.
{"formula": "TlAsBr3", "space_group": "C2/m", "property": "orbital make-up of the electronic states", "method": {"name": "r²SCAN+rVV10, with Löwdin's projections of the states", "program": "our DFT code", "known_error": "In our tests on 61 crystals, our DFT code and VASP agreed within 0.05 eV on a centre and 1 point on a share nine times in ten, but another choice of orbitals often changes a share by 10 to 60% of itself, and typically moves a centre by 0.1 eV, or by 0.3 for an early metal's d and 0.7 for a metal's p."}, "notes": ["Our DFT code projects the states on free atoms' orbitals, made orthogonal by Löwdin's method, and our own script averages over energy, so counts and shares are approximate.", "A shell's centre is the mean energy of the middle 80% of its filled states, over all its element's atoms, and its marks are the means around their 10% and 90% points. Its count includes its share of the bonds, so a formally empty shell has one too.", "Energies are from the valence-band top, and states are counted down to −17 eV. A shell may have gaps between its marks, so its centre is a mean and needn't be a level. Weight in a distant band can pull a mark far out, and the centre too.", "The shares of the highest filled and the lowest empty state are means over any states that are degenerate with them. Those within 0.3 eV can differ, since a flatter band nearby can outweigh that state.", "The rest of the states lies in shells that aren't named, such as most elements' outer s, or in no orbital, as between the atoms.", "These states are calculated without spin–orbit coupling, which would split Br 4p and Tl 6p.", "The remaining notes are on the crystal's structure and ground state.", "Without spin–orbit coupling, the gap in r²SCAN+rVV10 of a halide of Tl or Pb is typically about 10% too narrow."], "structure": {"cell": {"a": 8.098, "b": 9.027, "c": 10.228, "beta": 103.32}, "sites": [["Tl", "4g", 0, 0.2279, 0], ["As", "4i", 0.4283, 0, 0.5947], ["Br", "4i", 0.2655, 0, 0.8897], ["Br", "8j", 0.097, 0.2978, 0.6966]], "relaxed_in": "r²SCAN+rVV10", "starting_structure": "a calculated one from the Alexandria database"}, "values": {"filled_shells": {"Tl 6s": {"electrons_per_atom": 1.9, "centre_eV": -3.79, "lower_mark_eV": -5.2, "upper_mark_eV": -0.6}, "Tl 6p": {"electrons_per_atom": 0.8, "centre_eV": null, "lower_mark_eV": null, "upper_mark_eV": -1.2}, "As 4s": {"electrons_per_atom": 1.8, "centre_eV": -10.26, "lower_mark_eV": -15.6, "upper_mark_eV": -3.1}, "As 4p": {"electrons_per_atom": 2.7, "centre_eV": null, "lower_mark_eV": null, "upper_mark_eV": -0.8}, "Br 4p": {"electrons_per_atom": 5.3, "centre_eV": -2.42, "lower_mark_eV": -4.8, "upper_mark_eV": -0.9}}, "shares_within_0.3_eV_of_the_valence_band_top_percent": {"Br 4p": 66, "Tl 6s": 23, "As 4p": 6, "Tl 6p": 2, "As 4s": 1, "the rest": 1}, "shares_within_0.3_eV_of_the_conduction_band_bottom_percent": {"As 4p": 48, "Br 4p": 34, "Tl 6p": 7, "As 4s": 2, "the rest": 8}, "shares_of_the_highest_filled_state_percent": {"Br 4p": 67, "Tl 6s": 24, "As 4p": 6, "Tl 6p": 1, "As 4s": 1, "the rest": 1}, "shares_of_the_lowest_empty_state_percent": {"As 4p": 40, "Tl 6p": 28, "Br 4p": 19, "the rest": 12}}, "ground_state": {"method": "r²SCAN+rVV10", "program": "our DFT code", "energy_above_hull_meV_per_atom": 74, "magnetic_order": "none"}, "notes_on_the_results": {"notes": ["Part of Tl 6p lies far down, among the s bands, which pull its lower mark down to −14.4 eV, and can pull its centre too, which comes out at −4.47 eV, so neither is given as a value.", "Part of As 4p lies far down, among the s bands, which pull its lower mark down to −11.0 eV, and can pull its centre too, which comes out at −3.95 eV, so neither is given as a value."]}, "run_times": {"this_property": ["Our DFT code, r²SCAN+rVV10 single point with density of states (10 atoms, 75 k-points, 600-point k-mesh for the density of states): 14 s on 16 vCPUs (AMD EPYC)."]}}